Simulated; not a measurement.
{"formula": "Si3P4", "space_group": "P-43m", "property": "point defect", "of": {"defect": "Al on Si's site"}, "method": {"name": "r²SCAN supercell at one k-point, searched from several starting structures in PBEsol, corrected for its size, and set against HSE06's band edges", "program": "VASP 6.6.1, with our DFT code for the band edges and the permittivity, and pydefect 0.10.1 for the correction", "known_error": "Twenty-four acceptors' levels were 0.26 eV from measured ones on average, and mostly too deep; formation energies were 0.5 eV off for Schottky and Frenkel pairs, nearly all in halides, and a like calculation of neutral oxygen vacancies was 0.8 eV off."}, "notes": ["Charges from +1 to −1 were calculated, in a supercell of 56 atoms whose images lie 10.2 Å apart. There, at one mean-value k-point, away from Γ, VASP relaxed eight defect structures with PBEsol, and then, with r²SCAN, the best at each charge that the defect held. A relaxation stops, often at its first step in the second functional, once it is predicted to gain under 4 meV more in the first or 8 meV in the second, and that gain is counted. One that runs out of steps may have up to 50 meV left. The size correction (after Kumagai and Oba) uses a static permittivity of 13.1.", "Only the nearest neighbours are listed, so longer bonds may be left out."], "caution": "Some of these results are doubtful; see the notes after them.", "structure": {"cell": {"a": 5.083}, "sites": [["Si", "3c", 0, 0.5, 0.5], ["P", "4e", 0.2274, 0.2274, 0.2274]], "relaxed_in": "r²SCAN", "starting_structure": "a calculated one from the Alexandria database"}, "values": {"host_band_gap_eV": 1.02, "stable_charges": [0, -1], "transition_levels": [{"charges": "0/-1", "above_valence_band_eV": 0.04, "below_conduction_band_eV": 0.98, "kind": "shallow acceptor"}], "formation_energy_with_fermi_level_at_valence_band_top_eV": {"0": 1.4, "-1": 1.43}, "formation_energy_with_fermi_level_in_mid_gap_eV": 0.92, "growth_for_these_energies": {"favours_the_defect": "most", "chemical_potentials_from_elements_at_0_K_eV": {"Al": -1.38, "Si": -0.25}, "in_equilibrium_with": ["the phases into which the crystal would decompose, in its place", "solid SiP from the Materials Project", "solid AlP from the Materials Project"]}}, "ground_state": {"method": "r²SCAN", "program": "our DFT code", "energy_above_hull_meV_per_atom": 31, "magnetic_order": "none"}, "notes_on_the_results": {"notes": ["Aligned by the mean electrostatic potential, HSE06's valence-band top lies 0.31 eV below r²SCAN's, and its conduction-band bottom 0.08 eV above r²SCAN's, whose gap is 0.63 eV with the supercell's settings. Unless it is said below, a deep level stays put while those edges move, so its depth changes by that edge's shift.", "The level (0/−1) is shallow: no deeper state of its hole was found by a search that began in PBEsol, and a hydrogen-like model with a calculated band mass of 0.47 free-electron masses binds it by roughly 0.037 eV.", "At a charge of −1, it has 4 P at 2.35 Å, where Si had 4 P at 2.27 Å.", "These energies put the crystal 31 meV per atom above its competing phases of other formulas, so it is taken as level with them, which narrows the chemical potentials' range or fixes them.", "The remaining notes are on the crystal's structure and ground state.", "At its size, the gap in r²SCAN is typically 20 to 40% too narrow, by our tests, and can be under half the real one."]}, "run_times": {"this_property": ["Our DFT code, r²SCAN single point (7 atoms, 5×5×5 k-mesh): 3 s on 4 vCPUs (Intel Xeon 6975P-C).", "Our DFT code, HSE06 single point with band energies (7 atoms, 108 k-points, bands at 2 k-points): 15 s on 16 vCPUs (AMD EPYC).", "Our DFT code, r²SCAN single point with band energies (7 atoms, 128 k-points, bands at 4 k-points): 4 s on 4 vCPUs (AMD EPYC).", "Our DFT code, r²SCAN DFPT Γ-point phonons, permittivity and Born charges with their ground state (7 atoms, 500 k-points, 14×14×14 k-mesh for the density and further k-points of its own for the field's response): 45 s on 16 vCPUs (AMD EPYC).", "pydefect, finite-size charge corrections, 7 runs: 2 s each on 4 vCPUs (AMD EPYC), summing to 14 s.", "Its runs, timed or not, include those on the perfect crystal, and any on an element, but not those behind its hull of competing phases."]}}